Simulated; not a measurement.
{"formula": "GaP", "space_group": "F-43m", "property": "the elastic constants, and the bulk, shear and Young's moduli", "method": {"name": "small strains, starting from the crystal as relaxed in revPBE", "program": "our DFT code", "run_in": "revPBE", "as_run": ["Our DFT code strained the relaxed crystal, in revPBE."], "in_general": "The cell is strained slightly along each independent direction, its atoms are relaxed, and the elastic constants are read from the stresses, in the ground state's own method and magnetic order. The moduli are Hill's means for a dense polycrystal at 0 K. They say how a perfect crystal gives at first, and nothing of when it yields or breaks. Our DFT code, VASP or ABINIT gives the forces and stresses, and our own scripts fit the constants to them. Outside our DFT code they also relax the atoms, and they correct VASP's stress for its cutoff."}, "notes": ["Our DFT code strained the relaxed crystal, in revPBE."], "structure": {"cell": {"a": 5.542}, "sites": [["Ga", "4a", 0, 0, 0], ["P", "4c", 0.25, 0.25, 0.25]], "relaxed_in": "revPBE", "starting_structure": "a measured one from the Crystallography Open Database"}, "values": {"bulk_modulus_in_GPa": 73, "shear_modulus_in_GPa": 50, "Young's_modulus_in_GPa": 122}, "notes_on_the_results": {"notes": ["Elastic constants in GPa (atoms relaxed under strains of about 1%): C₁₁ = 120, C₁₂ = 48.6, C₄₄ = 62.9.", "A polycrystal, by Hill's mean: bulk modulus 72.6 GPa, shear modulus 50.2 GPa, Young's modulus 122 GPa, Poisson's ratio 0.22."]}, "run_times": {"this_calculation": ["Our DFT code, revPBE relaxation in a fixed cell for the elastic constants, 2 runs (2 atoms, 432 k-points, 3 steps): 4 s each on 4 vCPUs (Intel Xeon)."]}}